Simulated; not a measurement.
{"formula": "LaInO3", "space_group": "Pnma", "property": "core-level binding energy in X-ray photoemission", "of": {"line": "In 3d5/2"}, "method": {"name": "HSE06 without the valence electrons' spin–orbit coupling, with a core electron taken out of one atom in a supercell of 80 atoms, and the valence electrons relaxed (ΔSCF)", "program": "dft", "known_error": "In our tests without moments, this calculation in HSE06 put 15 measured lines of elements past Ti too low by 0.4 to 2.8 eV, so only differences between one element's crystals should be set against measurements."}, "notes": ["The hole leaves the supercell charged. The DFT code adds 0.45 eV for its periodic images, with the electrons' permittivity of 4.4 to 4.5 that it gives in r²SCAN.", "Counted from the valence band's top, an energy tells as much of that top as of the atom's charge, and a spectrum that is counted from the Fermi level would lie higher.", "The energies are the calculation's own, with no measured line to set their scale. In the supercell, the DFT code's search for a lower state of the electrons was off. Satellites, vibrations and surfaces are left out.", "The remaining notes are on the crystal's structure and ground state.", "The gap in r²SCAN is typically 20 to 30% too narrow, by our tests."], "caution": "The crystal's structure or ground state is in some doubt; see the notes after the results.", "structure": {"cell": {"a": 5.95, "b": 8.251, "c": 5.735}, "sites": [["La", "4c", 0.0533, 0.25, 0.4845], ["In", "4a", 0, 0, 0], ["O", "4c", 0.4552, 0.25, 0.6129], ["O", "8d", 0.1983, 0.5597, 0.696]], "relaxed_in": "r²SCAN", "starting_structure": "a measured one from the Crystallography Open Database"}, "values": {"binding_energy_from_the_valence_band_top_eV": 439.14, "counted_from": "the valence band's top"}, "ground_state": {"method": "r²SCAN", "program": "dft", "energy_above_hull_meV_per_atom": 0, "magnetic_order": "none"}, "notes_on_the_results": {"notes": ["The same calculation in plain r²SCAN gives 442.12 eV. Part of that difference is the core's own, and alike in all of the element's crystals.", "The remaining notes are on the crystal's structure and ground state.", "Only estimates put some other structures of this formula higher, so one may still be lower. They rest partly on a stored DFT result in the DFT code's r²SCAN, and partly on structures that a learned potential relaxed, and DFT didn't."]}, "run_times": {"this_property": ["HSE06 single point (20 atoms, 16 k-points): 13 s on 16 vCPUs (AMD EPYC).", "r²SCAN DFPT permittivity and Born charges with their ground state (20 atoms, 36 k-points, further k-points of its own for the field's response): 65 s on 4 vCPUs (Intel Xeon).", "pydefect, image-charge correction: 2 s on 4 vCPUs (AMD EPYC).", "HSE06 ΔSCF core-level binding energy from a ground state and a spin-polarised core-hole run (80 atoms, 4 k-points): 42 min on 32 vCPUs (AMD EPYC).", "r²SCAN single point (20 atoms, 16 k-points): 7 s on 4 vCPUs (AMD EPYC).", "r²SCAN ΔSCF core-level binding energy from a ground state and a spin-polarised core-hole run (80 atoms, 4 k-points): 77 s on 16 vCPUs (AMD EPYC).", "Together these used 23 vCPU-hours."]}}